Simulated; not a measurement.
{"formula": "Zr3Pt3As4", "space_group": "I-43d", "property": "band gap", "method": {"name": "HSE06, without phonons or spin–orbit coupling, but for the values that name the coupling", "program": "dft", "known_error": "In our tests on nine compounds of Pd, Pt or Ir without moments, none an oxide, fluoride or chloride, HSE06 missed the measured gap by 0.3 eV on average, either way."}, "notes": ["HSE06's band edges were sought on its k-mesh, at points where the ground state's bands lie at or near their edges, and where its own levels pointed to a narrower gap. So a place that symmetry doesn't fix is usually taken from those bands, and is only rough.", "The change that spin–orbit coupling makes to the gap is from HSE06 made self-consistent with it.", "Coordinates of k are in the reciprocal axes of the conventional cell."], "values": {"band_gap_eV": 1.59, "gap_type": "indirect", "valence_top_at": "near k = (0.72, 0.24, 0.24)", "conduction_bottom_at": "Γ", "least_direct_gap_eV": 1.73, "least_direct_gap_at": "near k = (0.5, 0, 0)", "band_gap_with_spin_orbit_eV": 1.53, "least_direct_gap_with_spin_orbit_eV": 1.64}, "structure": {"cell": {"a": 9.054}, "sites": [["Zr", "12a", 0.375, 0, 0.25], ["Pt", "12b", 0.875, 0, 0.25], ["As", "16c", 0.0898, 0.0898, 0.0898]], "relaxed_in": "r²SCAN", "starting_structure": "a calculated one from the Open Quantum Materials Database"}, "ground_state": {"method": "r²SCAN", "program": "dft", "energy_above_hull_meV_per_atom": 85, "band_gap_eV": 1.3, "band_gap_with_spin_orbit_eV": 1.24, "magnetic_order": "none"}, "run_times": {"this_property": ["HSE06 single point with band energies, 2 runs (20 atoms): 36 s (3×3×3 k-mesh, bands at 2 k-points) and 71 s (4×4×4 k-mesh, bands at 3 k-points) on 16 vCPUs (AMD EPYC).", "HSE06+SOC single point with band energies (20 atoms, 3×3×3 k-mesh, bands at 2 k-points): 5.0 min on 32 vCPUs (Intel Xeon).", "Together these used 3.1 vCPU-hours."]}}